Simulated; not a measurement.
{"formula": "B2AsP", "space_group": "P-4m2", "property": "band gap", "method": {"name": "HSE06, without phonons or spin–orbit coupling, but for the values that name the coupling", "program": "dft", "known_error": "In our tests on 150 semiconductors to which it gave 1 to 4 eV, HSE06 missed the measured gap by 0.3 eV on average, and was up to about 1 eV too narrow in ionic ones."}, "values": {"band_gap_eV": 1.8, "gap_type": "indirect", "valence_top_at": "Γ", "conduction_bottom_at": "M", "least_direct_gap_eV": 2.0, "least_direct_gap_at": "Γ", "band_gap_with_spin_orbit_eV": 1.76}, "structure": {"cell": {"a": 3.293, "c": 4.661}, "sites": [["B", "2g", 0, 0.5, 0.2624], ["As", "1a", 0, 0, 0], ["P", "1c", 0.5, 0.5, 0.5]], "relaxed_in": "r²SCAN", "starting_structure": "a calculated one from the Alexandria database"}, "ground_state": {"method": "r²SCAN", "program": "dft", "energy_above_hull_meV_per_atom": 29, "band_gap_eV": 1.29, "magnetic_order": "none"}, "notes_on_the_results": {"notes": ["The gap with spin–orbit coupling is HSE06's, less the 0.04 eV that the coupling takes from the gap in r²SCAN on this structure."]}, "run_times": {"this_property": ["HSE06 single point with band energies (4 atoms, 256 k-points, bands at 3 k-points): 9 s on 16 vCPUs (AMD EPYC).", "r²SCAN+SOC single point with band energies (4 atoms, 245 k-points, with a search for the band edges over many further k-points): 14 s on 4 vCPUs (AMD EPYC).", "Together these used 3.3 vCPU-minutes.", "Of these, the runs added for a study of the band edges with spin–orbit coupling (methods run: r²SCAN+SOC) used 56 vCPU-seconds.", "A calculation may also rest on runs that weren't added for it."]}}